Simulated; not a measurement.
{"formula": "ZrNiSn", "space_group": "F-43m", "property": "the band gap in the modified Becke–Johnson potential, a semilocal stand-in for a hybrid", "method": {"name": "the mBJ potential, starting from the crystal as relaxed in r²SCAN", "program": "VASP 6.6.1", "run_in": "mBJ", "in_general": "Tran and Blaha's potential (2009) is made for gaps. It is self-consistent on the ground state's structure and magnetic order, without spin–orbit coupling. In our tests against measured gaps, it erred by 0.2 eV without bias for 29 common s–p semiconductors, where r²SCAN was 0.55 too low. mBJ averaged 0.7 too low for wide-gap insulators, 0.4 for empty d shells and 1.3 for copper(I). Open d shells can be far off. VASP gives the potential and its levels, and our own scripts find the band edges.", "caveats": ["The authors of mBJ fitted its two parameters to the measured band gaps of 23 solids, and this crystal may have been among them."]}, "values": {"band_gap_in_mBJ_in_eV": 0.47, "excess_of_the_least_direct_gap_over_the_band_gap_in_mBJ_in_eV": 0.39}, "structure": {"cell": {"a": 6.114}, "sites": [["Zr", "4a", 0, 0, 0], ["Ni", "4c", 0.25, 0.25, 0.25], ["Sn", "4b", 0.5, 0.5, 0.5]], "relaxed_in": "r²SCAN", "starting_structure": "a calculated one from the Materials Project"}, "notes_on_the_results": {"notes": ["Band gap in mBJ, by VASP, on the structure that r²SCAN gave: 0.47 eV, indirect, from Γ to X. The least direct gap is 0.86 eV, at X.", "The potential's strength c, which follows from the cell's mean of |∇ρ|/ρ, is 1.18. Becke and Johnson's own potential has c = 1.", "Band gap in r²SCAN itself, by our DFT code in the ground state: 0.61 eV, indirect, from Γ to X."]}, "run_times": {"this_calculation": ["VASP, mBJ ground state and band-edge search (3 atoms, 7×7×7 k-mesh): 52 s on 16 vCPUs (Intel Xeon)."]}}